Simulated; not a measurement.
{"formula": "Ba2YInS5", "space_group": "Cmc2_1", "property": "lattice thermal conductivity", "of": {"temperature_K": 600}, "method": {"name": "the phonons' Boltzmann equation with three-phonon, four-phonon and isotope scattering, and wave-like tunnelling between branches, on forces from r²SCAN+rVV10", "program": "The DFT code, phono3py 4.13 and FourPhonon 1.3, with our own scripts for the force constants", "known_error": "In our test of r²SCAN near 300 K on 44 crystals that are bonded in three dimensions, it lay typically 13% above single crystals' measured values and 50% above polycrystals', and one in ten was off by a factor of 2."}, "notes": ["The crystal is taken as perfectly ordered, and any mixing of its elements on one kind of site, as in a solid solution, would usually lower the conductivity, and greatly if their masses differ widely.", "The conductivity is a mean over directions, for the perfect lattice as it is at 0 K, whether or not that survives to this temperature.", "The force constants were fitted to the forces in 78 randomly displaced supercells, with Born charges found by perturbation theory with r²SCAN.", "The strongest bonds set the cubic forces' share, which says little of a loosely held atom.", "The carriers' medians are weighted by the heat that each mode carries, and that of the free path needn't be the product of the other two. These medians follow whichever modes still carry the heat, so more scattering can raise them.", "The carriers' speed along a direction is only its part that way, and the figures that name no direction are of the mean.", "Branches are counted from the lowest at each wavevector.", "The phonons' mesh has 390 wavevectors, and a listed mode's share of the heat is that of all its equivalent wavevectors together. The modes nearest Γ also stand for the longer waves that the mesh misses, so their shares, and those of the lowest frequencies, depend on the mesh.", "Tunnelling between branches is in the conductivity, and is left out of the shares of the heat and of the medians.", "An element's sites are numbered in the order in which the structure lists them.", "Wavevectors q are in the reciprocal axes of the conventional cell.", "The remaining notes are on the crystal's structure and ground state.", "The gap in r²SCAN+rVV10 is typically 20 to 30% too narrow, by our tests."], "values": {"conductivity_W_per_m_K": 1.1, "conductivity_by_axis_W_per_m_K": {"a": 1.9, "b": 0.66, "c": 0.91}, "isotopically_pure_conductivity_W_per_m_K": 1.1, "conductivity_in_100_nm_grains_W_per_m_K": 0.96, "conductivity_by_axis_within_one_100_nm_grain_W_per_m_K": {"a": 1.6, "b": 0.55, "c": 0.73}, "frequency_below_which_heat_is_carried_in_100_nm_grains_cm-1": {"50%": 49, "90%": 128}, "percent_of_heat_by_the_lowest_three_branches_in_100_nm_grains": 50, "lattice_thermal_diffusivity_mm2_per_s": 0.74, "isochoric_heat_capacity_MJ_per_m3_K": 1.54, "heat_carriers": {"median_free_path_nm": 11, "median_speed_km_per_s": 2.0, "median_lifetime_ps": 5.4, "percent_of_heat_capacity_that_carries_half_the_heat": 1.1}, "heat_carriers_along_the_best_direction": {"median_speed_km_per_s": 1.6, "median_lifetime_ps": 4.2, "percent_of_heat_capacity_that_carries_half_the_heat": 1.5}, "heat_carriers_along_the_worst_direction": {"median_speed_km_per_s": 1.6, "median_lifetime_ps": 7.9, "percent_of_heat_capacity_that_carries_half_the_heat": 0.17}, "frequency_below_which_heat_is_carried_cm-1": {"50%": 41, "90%": 112}, "percent_of_heat_by_frequency_cm-1": {"0 to 20": 15, "20 to 40": 35, "40 to 60": 17, "60 to 80": 11, "80 to 100": 9, "100 to 120": 5, "120 to 140": 2, "140 to 160": 3, "over 160": 4}, "percent_of_heat_by_branch": {"1": 22, "2": 18, "3": 18, "4": 4, "5": 4, "6": 2, "7 to 54": 32}, "modes_that_carry_the_most_heat": [{"branch": 3, "at": "q = (1/13, 0, 0)", "equivalent_wavevectors": 2, "frequency_cm-1": 29, "speed_km_per_s": 4.5, "lifetime_ps": 18, "percent_of_heat": 3.7}, {"branch": 1, "at": "q = (1/13, 0, 1/5)", "equivalent_wavevectors": 4, "frequency_cm-1": 18, "speed_km_per_s": 2.3, "lifetime_ps": 43, "percent_of_heat": 3.4}, {"branch": 3, "at": "q = (0, 0, 1/5)", "equivalent_wavevectors": 2, "frequency_cm-1": 20, "speed_km_per_s": 3.8, "lifetime_ps": 30, "percent_of_heat": 3.2}, {"branch": 2, "at": "q = (1/13, 1/3, 1/5)", "equivalent_wavevectors": 8, "frequency_cm-1": 24, "speed_km_per_s": 2.2, "lifetime_ps": 16, "percent_of_heat": 2.2}, {"branch": 2, "at": "q = (0, 1/3, 0)", "equivalent_wavevectors": 2, "frequency_cm-1": 16, "speed_km_per_s": 2.5, "lifetime_ps": 33, "percent_of_heat": 2.0}, {"branch": 1, "at": "q = (1/13, 0, 0)", "equivalent_wavevectors": 2, "frequency_cm-1": 16, "speed_km_per_s": 2.6, "lifetime_ps": 30, "percent_of_heat": 2.0}, {"branch": 3, "at": "q = (1/13, 0, 1/5)", "equivalent_wavevectors": 4, "frequency_cm-1": 38, "speed_km_per_s": 4.4, "lifetime_ps": 6.5, "percent_of_heat": 1.9}, {"branch": 1, "at": "q = (0, 0, 1/5)", "equivalent_wavevectors": 2, "frequency_cm-1": 12, "speed_km_per_s": 2.4, "lifetime_ps": 45, "percent_of_heat": 1.9}], "heat_capacity_weighted_anharmonic_linewidth_percent_of_frequency": 3.9, "cubic_forces_at_classical_thermal_displacements_percent_of_harmonic": 29, "four_phonon_percent_of_heat_carrying_phonons_scattering": 11, "tunnelling_percent_of_conductivity": 16}, "structure": {"cell": {"a": 4.12, "b": 17.97, "c": 12.887}, "sites": [["Ba", "4a", 0, 0.115, 0], ["Ba", "4a", 0, 0.1343, 0.3705], ["Y", "4a", 0, 0.2121, 0.6645], ["In", "4a", 0, 0.4518, 0.2411], ["S", "4a", 0, 0.0508, 0.6323], ["S", "4a", 0, 0.2893, 0.0269], ["S", "4a", 0, 0.3154, 0.3087], ["S", "4a", 0, 0.3581, 0.6821], ["S", "4a", 0, 0.4944, 0.9116]], "relaxed_in": "r²SCAN+rVV10", "starting_structure": "a calculated one from the Alexandria database"}, "ground_state": {"method": "r²SCAN+rVV10", "program": "dft", "energy_above_hull_meV_per_atom": 5, "magnetic_order": "none"}, "notes_on_the_results": {"notes": ["The conductivity would be 12% higher without four-phonon scattering, and 3% lower in the relaxation-time approximation.", "Our own correction for the longest sound waves, which phono3py's mesh samples poorly, gives 11% of the conductivity.", "The grains' walls are taken to scatter every phonon. The conductivity in grains includes 0.19 W/(m K) of tunnelling, which was calculated again with the walls' scattering added to the modes' widths. The values by axis within one grain include tunnelling.", "Tunnelling isn't calculated again for the mean values without four-phonon scattering and with one isotope of each element, but is held at 0.19 W/(m K).", "By the fitted force constants, the lowest optical mode at Γ is 50 cm⁻¹, moving the atoms mostly along b, with 50% of its kinetic energy on In, 35% on Ba (29% on Ba2) and 12% on S; and the lowest mode of the waves that double the cell, at q = (0, 0, 1/2), is 30 cm⁻¹, moving the atoms mostly along b, with 44% of its kinetic energy on Ba (25% on Ba2 and 19% on Ba1), 23% on S, 20% on In and 13% on Y. Under 40 cm⁻¹ the fit can be off by tens of cm⁻¹, and can hide a weak instability. A mode can be low because its atoms are heavy, so these shares needn't show which atom is held most loosely.", "A separate calculation of its harmonic spectrum, by frozen waves, found no imaginary mode at its own wavevectors."]}, "run_times": {"this_property": ["Drawing of randomly displaced supercells: 2 s on 4 vCPUs (Intel Xeon).", "r²SCAN+rVV10 single point, 82 runs: from 9 s (72 atoms, 4 k-points) to 40 s (90 atoms, 12 k-points) on 16 vCPUs (AMD EPYC), summing to 24 min.", "r²SCAN DFPT permittivity and Born charges with their ground state (18 atoms, 40 k-points, further k-points of its own for the field's response): 37 s on 16 vCPUs (AMD EPYC).", "phono3py and FourPhonon, phonon Boltzmann transport with three-phonon scattering and randomly sampled four-phonon processes, after a fit of force constants to given forces (18 atoms, 390 three-phonon q-points): 6.1 min on 16 vCPUs (AMD EPYC).", "Together these used 8.2 vCPU-hours."]}}